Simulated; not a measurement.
{"formula": "Hg2OCl", "space_group": "C2/c", "property": "Seebeck coefficient against doping and temperature", "of": {"carriers": "electrons"}, "method": {"name": "Boltzmann equation at a constant relaxation time, on HSE06's bands with spin–orbit coupling, as our own script fitted them to its levels and r²SCAN's", "program": "The DFT code and BoltzTraP2 26.3.1", "known_error": "In our only tests with gaps over 1 eV in r²SCAN, on three oxides and TiCoSb, whose gaps reach 2.2 eV, it fell short of all 14 measured coefficients, typically by a third."}, "notes": ["BoltzTraP2 interpolated the bands from 522 k-points that symmetry leaves distinct, and misses further points near the edges by about 1 meV.", "Each mass is that of one parabolic band with as many electrons and the same conductivity or Seebeck coefficient.", "The values without an axis are for grains of all orientations side by side. In so low a symmetry the axes are the conductivity's principal ones, which are found anew at each doping and temperature.", "While one sign of carrier conducts, the coefficient depends on how the relaxation time changes with energy, and not on its length. The second set of values has scattering in proportion to the density of states, which in doped crystals missed measurements by more, nearly always falling short, and sometimes had the wrong sign.", "The highest power factor is sought among the dopings of 10¹⁷ to 10²¹ per cm³ that give the coefficient the carriers' own sign, and leave the Fermi level within 0.5 eV of the gap.", "Doping only moves the Fermi level in the static crystal's bands, which is crude at 10²¹ per cm³. Phonon drag and polarons are left out, and whether the crystal can be so doped or so heated isn't calculated.", "The remaining notes are on the crystal's structure and ground state.", "The gap in r²SCAN is typically 20 to 30% too narrow, by our tests."], "caution": "The crystal's structure or ground state is in some doubt; see the notes after the results.", "values": {"net_doping_per_cm3": [1e+18, 1e+19, 1e+20, 1e+21], "seebeck_coefficient_microvolt_per_K": {"300 K": [-616, -418, -225, -58], "600 K": [-687, -488, -291, -102], "900 K": [-723, -524, -326, -132]}, "seebeck_coefficient_with_scattering_by_density_of_states_microvolt_per_K": {"300 K": [-571, -374, -189, -44], "600 K": [-657, -458, -263, -83], "900 K": [-698, -500, -302, -113]}, "seebeck_coefficient_by_axis_microvolt_per_K": {"best conducting": {"300 K": [-615, -417, -224, -59], "600 K": [-685, -486, -289, -98], "900 K": [-717, -518, -320, -122]}, "second": {"300 K": [-615, -417, -225, -46], "600 K": [-684, -486, -288, -99], "900 K": [-728, -530, -332, -147]}, "third": {"300 K": [-628, -429, -232, -71], "600 K": [-701, -503, -306, -124], "900 K": [-744, -546, -348, -157]}}, "conductivity_over_relaxation_time_1e18_per_ohm_m_s": {"300 K": [0.035, 0.35, 3.5, 30], "600 K": [0.032, 0.32, 3.1, 28], "900 K": [0.028, 0.28, 2.8, 25]}, "conductivity_over_relaxation_time_by_axis_1e18_per_ohm_m_s": {"best conducting": {"300 K": [0.072, 0.72, 7.1, 61], "600 K": [0.064, 0.64, 6.3, 55], "900 K": [0.056, 0.56, 5.6, 48]}, "second": {"300 K": [0.022, 0.22, 2.1, 19], "600 K": [0.019, 0.19, 1.9, 16], "900 K": [0.017, 0.17, 1.7, 15]}, "third": {"300 K": [0.012, 0.12, 1.2, 12], "600 K": [0.012, 0.12, 1.2, 12], "900 K": [0.012, 0.12, 1.2, 11]}}, "fermi_level_above_the_conduction_band_bottom_eV": {"300 K": [-0.12, -0.06, 0.0, 0.13], "600 K": [-0.3, -0.18, -0.05, 0.12], "900 K": [-0.49, -0.31, -0.13, 0.1]}, "conductivity_mass_in_electron_masses": {"300 K": [0.8, 0.8, 0.81, 0.93], "600 K": [0.89, 0.89, 0.9, 1.0], "900 K": [0.99, 0.99, 1.0, 1.1]}, "seebeck_mass_in_electron_masses": {"300 K": [2.6, 2.6, 2.6, 2.0], "600 K": [2.2, 2.2, 2.2, 1.8], "900 K": [2.0, 2.0, 1.9, 1.7]}, "highest_power_factor_over_relaxation_time_1e10_W_per_m_K2_s": {"300 K": 20, "600 K": 37, "900 K": 48}, "doping_at_that_power_factor_per_cm3": {"300 K": 2e+20, "600 K": 4e+20, "900 K": 6e+20}, "seebeck_coefficient_at_that_power_factor_microvolt_per_K": {"300 K": -158, "600 K": -175, "900 K": -180}, "gap_of_these_bands_eV": 2.79}, "structure": {"cell": {"a": 12.034, "b": 5.957, "c": 9.612, "beta": 105.44}, "sites": [["Hg", "4c", 0.25, 0.25, 0], ["Hg", "4e", 0, 0.5907, 0.25], ["Hg", "8f", 0.0493, 0.1928, 0.3956], ["O", "8f", 0.0792, 0.1769, 0.9385], ["Cl", "8f", 0.1924, 0.2882, 0.6435]], "relaxed_in": "r²SCAN", "starting_structure": "a measured one from the Crystallography Open Database"}, "ground_state": {"method": "r²SCAN", "program": "dft", "energy_above_hull_meV_per_atom": 4, "magnetic_order": "none"}, "notes_on_the_results": {"notes": ["The bands are r²SCAN's, corrected by a fit to HSE06's own levels at 36 k-points. Near the edges the fit misses a point that is left out of it by about 8 meV, on average.", "The bands have a gap of 2.79 eV, against a gap of 2.08 eV in r²SCAN with spin–orbit coupling.", "Within 0.3 eV of their bottom, the conduction bands have minima at the zone-boundary point k = (0.5, 0.5, 0) (2 valleys), at a point near k = (0.03, 0, 0.31) (2 valleys, 0.01 eV higher) and at a point near k = (0, 0.44, 0.5) (2 valleys, 0.26 eV higher). Here k is in the reciprocal axes of the conventional cell. Valleys with a barrier of under 15 meV between them count as one.", "The remaining notes are on the crystal's structure and ground state.", "Only estimates put some other structures of this formula higher, so one may still be lower. They rest partly on a stored DFT result in the DFT code's r²SCAN+rVV10, shifted by a fit to the scale of the DFT code's r²SCAN, and partly on a structure that a learned potential relaxed, and DFT didn't."]}, "run_times": {"this_property": ["r²SCAN+SOC single point with band energies, 13 runs (16 atoms, 30 k-points): from 11 s (bands at 12 k-points) to 81 s (bands at 65 k-points) on 16 vCPUs, summing to 9.8 min.", "Gaussian-process model of a hybrid's correction to the bands, 3 runs: 3 to 4 s each on 4 vCPUs (AMD EPYC), summing to 11 s.", "HSE06+SOC single point with band energies, 5 runs (16 atoms, 15 k-points, bands at 6 k-points, light settings): 1.9 to 2.2 min each on 32 vCPUs (Intel Xeon), summing to 10 min.", "BoltzTraP2, band interpolation and Boltzmann transport (16 atoms, 12 bands, 522 irreducible k-points): 15 s on 4 vCPUs (AMD EPYC).", "BoltzTraP2, band interpolation and search for valleys (16 atoms, 12 bands, 522 irreducible k-points): 11 s on 4 vCPUs (AMD EPYC).", "Together these used 8.0 vCPU-hours."]}}